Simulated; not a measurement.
{"material": "amorphous SiO₂/largely crystalline HfO₂ with an oxide layer of 50% B and 50% Dy", "family": "dipole layers between amorphous silica and largely crystalline hafnia", "design": {"dopant": "B", "codopant": "Dy", "share": 50}, "added_cations_1e14_per_cm2": {"B": 3.63, "Dy": 3.63}, "method": "Learned potentials made this structure. NEP89 quenched the two films, and PET-MAD relaxed them, and then, with every mass set to 25 u, melted the middle of the stack at 5000 K, held it at 3200 K for 4.5 ps, cooled it to 1400 K in 9 ps and then to 100 K, and relaxed it. r²SCAN in our DFT code at 500 eV (PAW, Γ point, dipole correction) then relaxed it for up to 12 steps, towards 0.12 eV/Å. Atoms tagged 0 stayed where the potentials put them, and those tagged 2 moved as one body. The undoped stacks' and crystalline oxides' values were calculated beforehand in our DFT code, with the same PAW files. A threshold shift is the vacuum step of a blank, which is the same stack with a layer of HfO₂, less this stack's. The learned potential is poor for open 4f shells, so it melted Y in place of Dy, and only the DFT relaxation tells the two apart. There Dy is trivalent, with its 4f electrons held in the core, so their levels are left out of the gap.", "check_against_measurements": "This method missed its check: for six elements, differences between mean shifts were 0.32 V off, where 0.25 was allowed and predicting no change gives 0.44. That supports a large change's direction, and not its size. The other quantities are unchecked. No measured shift was compared for B. Measured with Dy alone, in other stacks: about −0.25 V from a 1 nm cap, of which an unknown share reached the interface (Van Elshocht et al., Journal of Vacuum Science and Technology B 27, 209, 2009).", "limits": "There is no silicon channel, gate metal or fixed charge, and the layer was put at the interface by hand. The potentials have no explicit long-range electrostatics. PET-MAD's energies favour large dipoles more than r²SCAN's do, so it probably exaggerates differences between layers. The slab's free faces can set its gap. The melt's height is fixed by an assumed volume for each oxide, which the added thickness mostly repeats.", "note": "This is one small glass. Its step scatters from glass to glass by 0.6 to 1.2 V, depending on the layer, so only the mean of many is a prediction. A state's shares are as our DFT code divides it among the atoms, and another division would give other shares.", "caution": "Some of these results are doubtful; see the notes after them.", "zero_of_the_shifts": "The blank only adds HfO₂ to HfO₂, which should shift nothing, yet its vacuum step lies 0.26 ± 0.05 V from that of the stack with no layer, for an unknown cause. So the zero of these shifts is unsure by about that much, and those from the blank were mostly more negative than the measured ones.", "threshold_shift_of_all_cells_V": {"mean": -0.361, "standard_error": 0.077, "cells": 128, "mean_from_the_stack_with_no_layer": -0.097}, "r2SCAN": {"vacuum_step_hafnia_less_silica_eV": -0.341, "slab_gap_eV": 4.303, "highest_filled_state_shares": {"O": 0.94, "Si": 0.0, "Hf": 0.04, "B": 0.01, "Dy": 0.01}, "lowest_empty_state_shares": {"O": 0.7, "Si": 0.27, "Hf": 0.01, "B": 0.01, "Dy": 0.01}, "threshold_shift_V": -1.339, "largest_force_left_eV_per_angstrom": 0.04, "dopants": {"B": {"effective_coordination_number": 2.88, "oxygen_bond_angstrom": 1.368, "share_of_its_oxygens_on_Si": 0.27, "share_of_its_oxygens_on_Hf": 0.36}, "Dy": {"effective_coordination_number": 5.23, "oxygen_bond_angstrom": 2.248, "share_of_its_oxygens_on_Si": 0.31, "share_of_its_oxygens_on_Hf": 0.44}}, "Si_O_Si_bridges": 43, "oxygens_on_one_Si": 9, "O_O_bonds": 0}, "structure_from_the_learned_potentials": {"cell_angstrom": [10.5, 10.5, 29.0], "elements": "O O Si O O Si O Si Si O O O Si O O O O O O O O O O Si O O O O O Si Si O Si Si O O O O Si O O O O Si Si O Si Si Si O O Si Si O Si O O O Si O O O Si O Si O O Si O O O Si O O Hf O O O Hf O Hf O O O O O O Hf O O Hf O O O O O Hf O Hf O Hf O Hf O Hf Hf O Hf Hf Hf O Hf O O Hf O O Hf O Hf O Hf O O O O O O O O Hf Hf O Hf O O O O Hf O Hf O O O B O O O O B O B Dy O O O O O Dy Dy Dy B O O", "tags": "10111001000001111011110001100110010111100010001010000010110100100001101012122121121112211211112112221122221222212121212211221221111211122221121211111111111111111111", "positions_angstrom": [[7.201, 7.594, 11.643], [4.267, 9.809, 8.752], [2.249, 1.494, 11.728], [9.23, 3.994, 15.84], [0.667, 1.968, 11.775], [1.011, 0.326, 6.705], [6.202, 9.382, 6.832], [7.141, 0.126, 11.823], [4.406, 6.244, 7.174], [1.91, 1.123, 5.603], [3.037, 5.492, 7.564], [6.726, 3.792, 5.144], [10.164, 8.204, 6.592], [1.126, 6.552, 10.076], [7.608, 0.414, 13.308], [0.48, 8.633, 12.044], [8.829, 3.317, 11.386], [7.624, 4.59, 7.562], [2.361, 8.806, 10.154], [5.751, 9.703, 11.801], [2.514, 0.369, 12.81], [2.622, 0.949, 10.23], [8.337, 10.475, 7.822], [10.288, 6.881, 9.134], [7.386, 8.302, 8.871], [1.555, 3.948, 9.192], [8.232, 9.802, 10.881], [5.408, 3.419, 7.426], [9.9, 5.67, 8.128], [1.602, 7.915, 11.245], [5.753, 8.108, 12.163], [10.489, 1.35, 7.41], [3.357, 1.663, 6.13], [1.655, 4.927, 10.437], [8.288, 2.269, 6.49], [0.681, 4.537, 11.641], [3.219, 5.186, 10.6], [2.473, 6.999, 12.261], [8.004, 8.265, 10.404], [9.252, 4.658, 5.64], [2.946, 2.609, 7.411], [0.332, 9.541, 5.979], [4.834, 7.07, 11.307], [2.288, 4.052, 7.739], [7.985, 3.82, 6.172], [8.599, 2.178, 9.126], [7.726, 2.706, 10.372], [4.647, 9.438, 7.211], [2.769, 10.131, 9.3], [0.233, 6.815, 5.957], [1.908, 10.267, 7.929], [6.268, 4.406, 8.415], [8.918, 1.454, 7.729], [4.84, 5.424, 5.808], [3.747, 6.05, 11.859], [10.433, 8.205, 8.206], [5.23, 7.871, 13.671], [6.636, 3.828, 9.871], [7.622, 9.087, 7.486], [9.239, 7.22, 10.276], [4.16, 0.255, 6.358], [5.475, 5.844, 8.382], [10.254, 3.261, 12.13], [4.175, 7.852, 6.964], [10.364, 5.351, 6.596], [8.543, 8.26, 6.433], [1.026, 4.237, 6.738], [4.558, 8.632, 14.974], [5.306, 10.09, 15.127], [4.233, 2.712, 5.214], [6.855, 1.53, 11.039], [5.255, 3.833, 5.829], [0.678, 7.735, 20.146], [6.727, 0.734, 23.796], [6.85, 2.535, 19.79], [6.73, 4.233, 23.806], [1.476, 0.732, 23.796], [0.453, 9.464, 18.122], [2.772, 9.474, 23.427], [2.71, 3.864, 19.155], [7.219, 5.911, 19.689], [9.498, 2.482, 22.037], [7.616, 8.062, 15.36], [4.057, 4.318, 16.408], [8.062, 0.898, 19.457], [9.169, 7.734, 23.848], [6.776, 5.98, 21.844], [4.488, 4.388, 18.372], [5.638, 0.672, 20.256], [6.772, 9.483, 21.839], [1.637, 5.757, 19.649], [0.428, 2.14, 17.926], [3.304, 9.117, 18.766], [5.744, 7.744, 20.061], [6.776, 2.49, 21.842], [8.16, 5.067, 14.049], [0.197, 2.508, 15.944], [1.524, 5.978, 21.844], [2.774, 2.477, 23.43], [6.728, 7.735, 23.797], [7.11, 9.426, 19.661], [8.028, 4.067, 19.698], [8.024, 9.48, 23.422], [4.244, 9.476, 22.037], [0.11, 0.731, 22.322], [8.025, 2.48, 23.426], [9.006, 1.203, 16.412], [8.024, 5.98, 23.429], [2.773, 5.975, 23.432], [0.109, 7.73, 22.323], [3.918, 7.728, 23.854], [4.357, 0.582, 18.548], [3.922, 4.226, 23.856], [9.972, 3.366, 13.737], [5.358, 7.728, 22.326], [8.333, 7.741, 19.966], [4.247, 5.978, 22.043], [9.574, 0.486, 18.188], [1.476, 7.727, 23.799], [0.113, 4.231, 22.327], [5.525, 4.311, 20.21], [1.629, 9.599, 19.731], [9.169, 0.728, 23.847], [9.496, 9.482, 22.031], [4.031, 4.928, 12.992], [3.917, 0.722, 23.849], [1.527, 2.487, 21.843], [5.763, 9.581, 18.133], [0.41, 4.196, 20.252], [2.761, 0.931, 19.761], [4.69, 7.717, 18.238], [5.363, 4.23, 22.33], [5.922, 5.886, 18.016], [1.374, 2.479, 19.69], [3.622, 3.095, 14.382], [4.249, 2.48, 22.043], [1.522, 9.478, 21.84], [9.172, 4.229, 23.85], [5.358, 0.728, 22.324], [3.474, 6.252, 18.921], [9.761, 7.59, 18.332], [1.48, 4.23, 23.804], [8.435, 6.104, 18.1], [9.497, 5.98, 22.04], [3.599, 3.621, 13.105], [3.451, 1.184, 16.973], [0.231, 0.685, 20.149], [4.726, 7.67, 16.247], [9.552, 9.3, 14.913], [9.045, 4.202, 14.488], [0.661, 6.184, 18.104], [3.133, 3.795, 15.609], [0.989, 9.566, 13.97], [3.157, 2.854, 12.056], [8.407, 9.317, 17.96], [2.991, 9.059, 14.769], [1.813, 3.702, 15.782], [9.666, 7.253, 16.17], [7.552, 10.331, 15.346], [3.42, 0.849, 14.939], [7.74, 5.932, 16.084], [8.995, 8.182, 15.448], [5.444, 2.494, 18.316], [1.111, 0.996, 15.038]]}, "structure_after_r2SCAN": {"cell_angstrom": [10.5, 10.5, 29.0], "elements": "O O Si O O Si O Si Si O O O Si O O O O O O O O O O Si O O O O O Si Si O Si Si O O O O Si O O O O Si Si O Si Si Si O O Si Si O Si O O O Si O O O Si O Si O O Si O O O Si O O Hf O O O Hf O Hf O O O O O O Hf O O Hf O O O O O Hf O Hf O Hf O Hf O Hf Hf O Hf Hf Hf O Hf O O Hf O O Hf O Hf O Hf O O O O O O O O Hf Hf O Hf O O O O Hf O Hf O O O B O O O O B O B Dy O O O O O Dy Dy Dy B O O", "tags": "10111001000001111011110001100110010111100010001010000010110100100001101012122121121112211211112112221122221222212121212211221221111211122221121211111111111111111111", "positions_angstrom": [[7.202, 7.541, 11.594], [4.267, 9.809, 8.752], [2.33, 1.49, 11.716], [9.47, 3.885, 15.846], [0.747, 1.946, 11.713], [1.011, 0.326, 6.705], [6.202, 9.382, 6.832], [7.233, 0.103, 11.882], [4.406, 6.244, 7.174], [1.91, 1.123, 5.603], [3.037, 5.492, 7.564], [6.726, 3.792, 5.144], [10.164, 8.204, 6.592], [1.127, 6.561, 10.071], [7.768, 0.334, 13.353], [0.503, 8.702, 12.032], [8.891, 3.296, 11.381], [7.624, 4.59, 7.562], [2.357, 8.799, 10.12], [5.829, 9.7, 11.864], [2.632, 0.362, 12.784], [2.683, 0.959, 10.207], [8.337, 10.475, 7.822], [10.288, 6.881, 9.134], [7.386, 8.302, 8.871], [1.576, 3.958, 9.196], [8.27, 9.776, 10.884], [5.408, 3.419, 7.426], [9.9, 5.67, 8.128], [1.594, 7.942, 11.234], [5.796, 8.095, 12.164], [10.489, 1.35, 7.41], [3.357, 1.663, 6.13], [1.674, 4.944, 10.435], [8.288, 2.269, 6.49], [0.711, 4.535, 11.634], [3.229, 5.238, 10.592], [2.45, 7.029, 12.267], [8.015, 8.254, 10.396], [9.252, 4.658, 5.64], [2.946, 2.609, 7.411], [0.332, 9.541, 5.979], [4.796, 7.138, 11.308], [2.288, 4.052, 7.739], [7.985, 3.82, 6.172], [8.599, 2.178, 9.126], [7.754, 2.696, 10.397], [4.647, 9.438, 7.211], [2.774, 10.133, 9.297], [0.233, 6.815, 5.957], [1.908, 10.267, 7.929], [6.268, 4.406, 8.415], [8.918, 1.454, 7.729], [4.84, 5.424, 5.808], [3.736, 6.093, 11.872], [10.433, 8.205, 8.206], [5.374, 7.773, 13.675], [6.654, 3.804, 9.864], [7.622, 9.087, 7.486], [9.249, 7.211, 10.275], [4.16, 0.255, 6.358], [5.475, 5.844, 8.382], [10.329, 3.222, 12.104], [4.175, 7.852, 6.964], [10.364, 5.351, 6.596], [8.543, 8.26, 6.433], [1.026, 4.237, 6.738], [4.761, 8.54, 14.997], [5.534, 9.977, 15.138], [4.233, 2.712, 5.214], [6.926, 1.517, 11.112], [5.255, 3.833, 5.829], [1.135, 7.513, 20.072], [7.218, 0.511, 23.725], [7.314, 2.321, 19.719], [7.221, 4.01, 23.735], [1.967, 0.509, 23.726], [0.903, 9.264, 18.051], [3.262, 9.251, 23.357], [3.164, 3.641, 19.07], [7.676, 5.691, 19.626], [9.988, 2.259, 21.966], [7.874, 7.941, 15.398], [4.37, 4.161, 16.364], [8.524, 0.677, 19.446], [9.66, 7.511, 23.778], [7.266, 5.757, 21.773], [4.93, 4.166, 18.303], [6.084, 0.454, 20.171], [7.263, 9.26, 21.768], [2.084, 5.546, 19.571], [0.812, 1.966, 17.894], [3.761, 8.918, 18.722], [6.207, 7.529, 19.99], [7.267, 2.267, 21.771], [8.35, 4.937, 14.069], [0.445, 2.407, 15.971], [2.015, 5.755, 21.773], [3.265, 2.254, 23.359], [7.219, 7.512, 23.727], [7.56, 9.211, 19.596], [8.487, 3.85, 19.637], [8.514, 9.257, 23.352], [4.735, 9.253, 21.966], [0.601, 0.508, 22.252], [8.515, 2.257, 23.356], [9.306, 1.075, 16.441], [8.515, 5.758, 23.358], [3.264, 5.752, 23.361], [0.6, 7.508, 22.252], [4.408, 7.505, 23.784], [4.797, 0.376, 18.478], [4.413, 4.003, 23.785], [10.134, 3.25, 13.717], [5.849, 7.505, 22.256], [8.794, 7.528, 19.903], [4.737, 5.755, 21.973], [10.013, 0.281, 18.156], [1.967, 7.504, 23.728], [0.604, 4.008, 22.256], [5.992, 4.101, 20.125], [2.077, 9.387, 19.664], [9.66, 0.505, 23.777], [9.986, 9.259, 21.96], [4.024, 4.953, 12.982], [4.408, 0.5, 23.779], [2.017, 2.264, 21.772], [6.22, 9.378, 18.038], [0.882, 3.982, 20.178], [3.213, 0.712, 19.698], [5.111, 7.511, 18.201], [5.854, 4.007, 22.26], [6.367, 5.689, 17.904], [1.838, 2.268, 19.627], [3.84, 3.032, 14.31], [4.74, 2.257, 21.972], [2.013, 9.256, 21.77], [9.663, 4.006, 23.779], [5.849, 0.505, 22.254], [3.942, 6.027, 18.897], [10.211, 7.383, 18.264], [1.97, 4.007, 23.734], [8.898, 5.881, 18.049], [9.988, 5.758, 21.969], [3.684, 3.612, 13.073], [3.827, 1.063, 16.96], [0.693, 0.467, 20.075], [4.94, 7.53, 16.221], [9.772, 9.213, 14.925], [9.247, 4.078, 14.499], [1.133, 6.0, 18.008], [3.401, 3.689, 15.586], [1.204, 9.491, 13.994], [3.206, 2.874, 12.018], [8.849, 9.118, 17.916], [3.206, 9.004, 14.772], [2.084, 3.587, 15.783], [9.971, 7.124, 16.099], [7.79, 10.202, 15.411], [3.653, 0.781, 14.927], [8.011, 5.807, 16.103], [9.254, 8.067, 15.445], [5.904, 2.287, 18.236], [1.364, 0.894, 15.068]]}, "notes_on_the_results": {"known_limit": "Where our DFT code holds a lanthanide's 4f shell in the core, it uses pslibrary's PAW files with an added f projector. That projector was set by agreement with VASP, so a repeat in VASP isn't wholly independent. "}, "run_times": ["melt and quench of 2 cells with the learned potential PET-MAD, 64 runs (164 atoms): 2,063 to 5,415 s each on 4 vCPUs (AMD EPYC, Intel Xeon).", "r²SCAN relaxation in our DFT code, 128 runs (164 atoms): 121 to 945 s each on 16 vCPUs (AMD EPYC, Intel Xeon).", "HSE06 single point in our DFT code, 4 runs (164 atoms): 488 to 1,310 s each on 16 vCPUs (AMD EPYC, Intel Xeon)."]}